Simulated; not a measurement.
{"formula": "CsNdTe2", "space_group": "R-3m", "property": "band gap under pressure", "method": {"name": "r²SCAN+rVV10, from cells of slightly less and more volume with the shape and atoms relaxed, at 0 K", "program": "our DFT code", "known_error": "In our tests of r²SCAN on nine mostly stiff crystals without moments, the gap's dE/d ln V was on average 1.0 eV from the measured one and its dE/dP 7 meV per GPa, though a soft crystal's error per GPa can be many times that; none of those tests used our PAW files with 4f in the core."}, "notes": ["With 4f held in the core, the band edges are those of the other electrons, and the real crystal may have a 4f level between them.", "The slopes leave out spin–orbit coupling, which can change them.", "The remaining notes are on the crystal's structure and ground state.", "Nd is calculated as trivalent, with its 4f electrons held in the core, so their moment and levels are left out. Its PAW file is pslibrary's, regenerated with an added f projector that was set by agreement with VASP.", "The gap in r²SCAN+rVV10 is typically 20 to 30% too narrow, by our tests.", "With spin–orbit coupling a gap in r²SCAN+rVV10 is usually too narrow, so it needn't be nearer the real one than the gap without.", "The ground state's values with spin–orbit coupling are our DFT code's without it, plus the changes that VASP finds in r²SCAN, since our DFT code can't add it with our PAW files that hold 4f electrons in the core."], "caution": "The crystal's structure or ground state is in some doubt; see the notes after the results.", "values": {"gap_slope_with_pressure_meV_per_GPa": -86.8, "gap_slope_with_log_volume_eV": 2.55, "least_direct_gap_slope_with_log_volume_eV": 2.55, "hydrostatic_bulk_modulus_GPa": 29.3}, "structure": {"cell": {"a": 4.624, "c": 26.644}, "sites": [["Cs", "3a", 0, 0, 0], ["Nd", "3b", 0, 0, 0.5], ["Te", "6c", 0, 0, 0.2324]], "relaxed_in": "r²SCAN+rVV10", "starting_structure": "a measured one from the Crystallography Open Database"}, "ground_state": {"method": "r²SCAN+rVV10", "program": "our DFT code", "energy_above_hull_meV_per_atom": 0, "band_gap_eV": 1.5, "band_gap_with_spin_orbit_eV": 1.21, "magnetic_order_without_4f_moments": "none"}, "notes_on_the_results": {"notes": ["With 2% less and more volume (steps of 0.02 in ln V), and the shape and atoms relaxed, the pressure changes by +0.62 and −0.56 GPa, which is a bulk modulus of 29.3 GPa. Each 1% of volume changes a by 0.36% and c by 0.29%.", "The r²SCAN+rVV10 gap changes by −52 meV when squeezed and by +50 meV when stretched, so dE/d ln V is 2.55 eV and dE/dP is −86.8 meV per GPa.", "The least direct gap changes by −52 meV when squeezed and by +50 meV when stretched, so its dE/d ln V is 2.55 eV and its dE/dP is −86.9 meV per GPa.", "The remaining notes are on the crystal's structure and ground state.", "The ground state's band edges weren't searched for again with spin–orbit coupling, so its gap with that may be too wide."]}, "run_times": {"this_property": ["Our DFT code, r²SCAN+rVV10 relaxation in a fixed cell, 5 runs (4 atoms, 256 k-points): from 12 s (1 step) to 16 s (3 steps) on 4 vCPUs (AMD EPYC), summing to 69 s.", "Our DFT code, r²SCAN+rVV10 single point with band energies, 3 runs (4 atoms, 50 k-points, bands at 39 k-points): 7 to 9 s each on 4 vCPUs (AMD EPYC), summing to 24 s.", "Together these used 6.2 vCPU-minutes."]}}